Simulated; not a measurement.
{"formula": "MgIr3Ga2", "space_group": "P4/mmm", "property": "orbital make-up of the electronic states", "method": {"name": "r²SCAN, with Löwdin's projections of the states", "program": "our DFT code", "known_error": "In our tests on 61 crystals, our DFT code and VASP agreed within 0.05 eV on a centre and 1 point on a share nine times in ten, but another choice of orbitals often changes a share by 10 to 60% of itself, and typically moves a centre by 0.1 eV, or by 0.3 for an early metal's d and 0.7 for a metal's p."}, "notes": ["Our DFT code projects the states on free atoms' orbitals, made orthogonal by Löwdin's method, and our own script averages over energy, so counts and shares are approximate.", "A shell's centre is the mean energy of the middle 80% of its filled states, over all its element's atoms, and its marks are the means around their 10% and 90% points. Its count includes its share of the bonds, so a formally empty shell has one too.", "Energies are from the Fermi level, and states are counted down to −12 eV, or −17 for Ga 4s and Ga 4p. A shell may have gaps between its marks, so its centre is a mean and needn't be a level. Weight in a distant band can pull a mark far out, and the centre too.", "Densities of states are of both spins, and are converged to about 5%, except beside narrow peaks and in dips. Those at the Fermi level are averaged over about 0.1 eV, so beside a steep edge they take in its tail.", "The rest of the states lies in shells that aren't named, such as most elements' outer s, or in no orbital, as between the atoms. Most metals' empty p shells aren't projected on, so their neighbours' counts and shares take in part of that weight.", "These states are calculated without spin–orbit coupling, which would split Ir 5d."], "structure": {"cell": {"a": 3.039, "c": 9.136}, "sites": [["Mg", "1a", 0, 0, 0], ["Ir", "1d", 0.5, 0.5, 0.5], ["Ir", "2h", 0.5, 0.5, 0.1779], ["Ga", "2g", 0, 0, 0.3306]], "relaxed_in": "r²SCAN", "starting_structure": "a calculated one from the Alexandria database"}, "values": {"filled_shells": {"Ir 5d": {"electrons_per_atom": 8.2, "centre_eV": -2.9, "lower_mark_eV": -5.5, "upper_mark_eV": -1.1}, "Ga 4s": {"electrons_per_atom": 1.0, "centre_eV": -8.17, "lower_mark_eV": -10.7, "upper_mark_eV": -4.4}, "Ga 4p": {"electrons_per_atom": 2.2, "centre_eV": -4.9, "lower_mark_eV": -8.9, "upper_mark_eV": -1.5}}, "states_at_the_fermi_level_per_eV_per_atom": 0.16, "mean_states_per_eV_per_atom_in_ranges_from_the_fermi_level": {"−1.5 to 0 eV": 0.6, "−0.3 to 0 eV": 0.19, "0 to 0.3 eV": 0.16, "0 to 1.5 eV": 0.3}, "shares_at_the_fermi_level_percent": {"Ir 5d": 65, "Ga 4p": 15, "Ga 4s": 2, "the rest": 18}, "states_at_the_fermi_level_per_eV_per_atom_of_its_element": {"Ir 5d": 0.21, "Ga 4s": 0.008, "Ga 4p": 0.075}}, "ground_state": {"method": "r²SCAN", "program": "our DFT code", "energy_above_hull_meV_per_atom": 16, "magnetic_order": "none"}, "notes_on_the_results": {"notes": ["Within 1.5 eV of the Fermi level the density of states, per eV and atom and averaged over about 0.1 eV, is highest (1.30) at the lower end of that range. Within 1.5 eV of the Fermi level it is lowest (0.13) at +0.55 eV."]}, "run_times": {"this_property": ["Our DFT code, r²SCAN single point with density of states (6 atoms, 576 k-points, 3,872-point k-mesh for the density of states): 37 s on 4 vCPUs (AMD EPYC)."]}}